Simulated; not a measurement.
{"formula": "CaLa4Si3O13", "space_group": "P6_3", "property": "Pockels effect", "method": {"name": "r²SCAN perturbation theory for χ⁽²⁾, the Raman tensors, the Born charges and the vibrations at Γ, in a clamped cell at 0 K and at low optical frequency", "program": "The DFT code, with our own scripts for combining those by Veithen, Gonze and Ghosez's formula", "known_error": "In our tests on ten bulk crystals with gaps over 1.5 eV in r²SCAN, a main entry was typically 16% from the measured one and 0.6 to 1.3 times it, but three or four times off against films of AlN and GaN, and other entries were rougher."}, "notes": ["r is in Voigt's notation, with x along a and z along c. Symmetry gives the entries that aren't listed, and all change sign in the inverted crystal.", "Each largest value is over all polarisations of the light and directions of the field. The field's sense, which isn't given, is the one that makes r positive, and its parts' signs follow that.", "A field E changes the refractive index n by −n³rE/2.", "The remaining notes are on the crystal's structure and ground state.", "The gap in r²SCAN is typically 20 to 30% too narrow, by our tests."], "structure": {"cell": {"a": 9.653, "c": 7.143}, "sites": [["Ca", "2b", "1/3", "2/3", 0.0074], ["La", "2b", "1/3", "2/3", 0.5063], ["La", "6c", 0.0141, 0.769, 0.2539], ["Si", "6c", 0.0301, 0.6268, 0.7524], ["O", "2a", 0, 0, 0.212], ["O", "6c", 0.0713, 0.7541, 0.9237], ["O", "6c", 0.1023, 0.7379, 0.5648], ["O", "6c", 0.1285, 0.5314, 0.7724], ["O", "6c", 0.1619, 0.4906, 0.2421]], "relaxed_in": "r²SCAN", "starting_structure": "a calculated one from the Materials Project"}, "values": {"largest_r_pm_per_V": 1.35, "largest_n3r_pm_per_V": 8.81, "largest_n3r_over_the_permittivity_along_the_field_pm_per_V": 0.65, "of_the_largest_r": {"light_polarised": "along c", "field": "along c", "electrons_part_pm_per_V": 0.3, "ions_part_pm_per_V": 1.05, "clamped_permittivity_along_the_field": 13.7, "vibrations_that_give_most": [{"frequency_cm-1": 231, "part_pm_per_V": 0.57, "kinetic_energy": "59% on O, 23% on Si and 13% on La"}, {"frequency_cm-1": 208, "part_pm_per_V": -0.56, "kinetic_energy": "65% on O, 18% on Si and 17% on La"}, {"frequency_cm-1": 112, "part_pm_per_V": 0.46, "kinetic_energy": "54% on O and 43% on La"}]}, "r_pm_per_V": {"r33": 1.35, "r13": -0.98, "r41": -0.56, "r51": -0.13}, "electrons_parts_pm_per_V": {"r33": 0.3, "r13": -0.16, "r41": 0.0, "r51": -0.16}, "ions_parts_pm_per_V": {"r33": 1.05, "r13": -0.83, "r41": -0.56, "r51": 0.03}, "refractive_indices_for_light_polarised": {"across c": 1.887, "along c": 1.867}}, "measured": ["Measured on CaLa4(SiO4)3O (P63/m): refractive index 1.857 (single crystal, in the basal plane, Nd-doped laser crystal).", "Measured on CaLa4(SiO4)3O (P63/m): refractive index 1.823 (single crystal, along c, Nd-doped laser crystal)."], "ground_state": {"method": "r²SCAN", "program": "dft", "energy_above_hull_meV_per_atom": 0, "magnetic_order": "none"}, "notes_on_the_results": {"notes": ["The electrons' response keeps r²SCAN's own gap, which is about 5.3 eV on its k-mesh, though a mesh can miss the band edges. The cell is clamped, as above its acoustic resonances, so the part that a piezoelectric strain adds is left out.", "The product n³r is largest for about the same light and field as r.", "The ratio of n³r to the clamped permittivity along the field is largest for about the same light and field as r."]}, "run_times": {"this_property": ["r²SCAN DFPT Raman tensors and χ⁽²⁾ with their ground state (42 atoms, 12 k-points, further k-points of its own for the field's response): 3.2 min on 16 vCPUs (Intel Xeon).", "r²SCAN DFPT Γ-point phonons, permittivity and Born charges with their ground state (42 atoms, 36 k-points, further k-points of its own for the field's response): 3.3 min on 16 vCPUs (AMD EPYC).", "Together these used 1.8 vCPU-hours."]}}